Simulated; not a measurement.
{"formula": "La2RuPdN", "space_group": "P4/mmm", "property": "electric field gradients and quadrupole couplings", "method": {"name": "r²SCAN", "program": "dft", "known_error": "In our tests on 74 crystals, 83 quadrupole couplings of various elements lay typically 10% from the measured ones, and within 25% four times in five, though small ones can be far off."}, "notes": ["The gradients are for atoms at rest. Vzz is the tensor's principal value of largest size. A coupling is the size of eQVzz/h, for the isotope's tabulated quadrupole moment Q (Stone, IAEA, INDC(NDS)-0833, 2021)."], "caution": "Some of these results are doubtful; see the notes after them.", "structure": {"cell": {"a": 5.236, "c": 3.806}, "sites": [["La", "2e", 0, 0.5, 0.5], ["Ru", "1a", 0, 0, 0], ["Pd", "1c", 0.5, 0.5, 0], ["N", "1b", 0, 0, 0.5]], "relaxed_in": "r²SCAN", "starting_structure": "a calculated one from the Alexandria database"}, "values": {"sites": {"La": {"Vzz_1e21_V_per_m2": -20.4, "asymmetry": 0.5, "isotope": "139La", "quadrupole_coupling_size_MHz": 101, "highest_NQR_line_MHz": 21.2}, "Ru": {"Vzz_1e21_V_per_m2": -21.1, "asymmetry": 0.0, "isotope": "101Ru", "quadrupole_coupling_size_MHz": 235, "highest_NQR_line_MHz": 70.5}, "Pd": {"Vzz_1e21_V_per_m2": null}, "N": {"Vzz_1e21_V_per_m2": -3.19, "asymmetry": 0.0, "Vzz_axis": "along c (towards a neighbouring Ru)", "isotope": "14N", "quadrupole_coupling_size_MHz": 1.58, "highest_NQR_line_MHz": 1.18}}}, "ground_state": {"method": "r²SCAN", "program": "dft", "energy_above_hull_meV_per_atom": 92, "magnetic_order": "none"}, "notes_on_the_results": {"notes": ["In 10²¹ V/m², Vzz comes out as +3.41 (asymmetry 0.00) at Pd. That isn't given as a value, since it's what is left of large parts that cancel, on which our codes have disagreed.", "By Löwdin's projections, N's p orbital along the axis of Vzz holds 1.42 electrons, and the two across it 1.33 each on average. These counts move charge from anions to cations, so they compare only between sites with like neighbours, and to about 0.03 electron. In our tests an imbalance of under 0.2 electron followed the gradient poorly.", "At La and Ru, a coarser mesh of k-points may change the gradient by up to a quarter, or by 0.04 × 10²¹ V/m² where it is small."]}, "run_times": {"this_property": ["r²SCAN single point with electric field gradients, 2 runs (5 atoms): 11 s (1,764 k-points) and 18 s (3,630 k-points) on 4 vCPUs (AMD EPYC).", "r²SCAN single point (5 atoms, 882 k-points): 9 s on 4 vCPUs (AMD EPYC).", "Together these used 2.5 vCPU-minutes."]}}